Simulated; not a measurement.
{"what": "Modifying a surface, as before an etch: added Cl, on bare Mo(211)", "coverage": "2 Cl atoms in the cell, which is 2.1 per nm², or 1/4 for each (1×1) cell of the unreconstructed face", "series": "The coverage changes, through 1, 2, 4, 6, 8, 12 and 16 in the cell.", "method": "Plane-wave PAW DFT in our DFT code, with a smooth cutoff centred on 570 eV, a shifted 3×4 mesh, a dipole correction, and Gaussian smearing of 0.2 eV, extrapolated to zero. Slabs and gases were relaxed in r²SCAN+rVV10. RPBE and rev-vdW-DF2 are single points on the r²SCAN+rVV10 structures and lattice, and of those only rev-vdW-DF2 has dispersion. The cell keeps the untreated lattice, so a modified layer can be strained. Energies have no zero-point, thermal or spin–orbit terms, and none is a barrier. Each slab's energy had a search for lower electronic states, spin-polarised ones included. Each gas is the lowest of a few shapes, in each functional's own lowest spin, which needn't be the measured ground state.", "starting_surface": "Mo₆₄, over 96.8 Å². The slab was cut from the bulk crystal, with 8 atomic layers. The lowest 3 are held at the bulk's places.", "search": "Basin hopping with short anneals, on the learned potentials PET-MAD-XS and PET-MAD-S (1.6), which have no spin, tried 5,696 structures, with the added atoms on the surface, in its bonds and beneath it. The lowest structures with other added elements were also tried here, first on a learned potential. The surface's own atoms could move, but none was added or lost. A structure didn't count if a molecule had come off, if two like added atoms had bonded, if one lay among the held atoms, or if it stood over 6 Å above the starting top. DFT calculated 7 of them and relaxed 5, with PET-MAD-S choosing the optimiser's steps. The lowest in this cell needn't be the real surface's form, nor one that it can reach.", "known_errors": "This kind's check against measurements passed for structures, and missed for energies and levels. In r²SCAN+rVV10, 25 bond lengths of adatoms on metals, Si and Ge were off by a mean 1.3% (0.03 Å), and the commonest site was right in all 30 layers, though for I on Ni(100) the lowest structure was a rebuilt one, and not the measured overlayer. It overbound H, O, Cl and I on metals by a mean 12% of the bond to the free atom (0.41 eV in 14 cases, against a mark of 8%), and by 28% in the four with a halogen. On those 14, rev-vdW-DF2 erred by 12% and RPBE by 5%. They take the lowest calculated coverage, which can be below the measured one. In r²SCAN+rVV10, eight changes of a work function, ionisation energy or electron affinity were off by a mean 38% (0.51 eV, against a mark of 25%), and 11 of 12 measured signs were right. The largest error was 87% (2.6 eV), for O on diamond, where the search found a rebuilt layer that the real surface needn't have. Against nine measured enthalpies of reactions among main-group gases, the bare electronic energies were off by a mean 2% (0.16 eV) in r²SCAN+rVV10, 8% in RPBE, 5% in rev-vdW-DF2 and 2% in HSE06. Against four of tungsten's fluorides, which also lack spin–orbit coupling, r²SCAN+rVV10 overbound by a mean 7% (0.9 eV). Removal energies haven't been checked against measurements, and aren't etch rates. They can jump by several eV between coverages, with how well the hole heals. Of about 1,600 whose remaining atoms another calculation also reached, a fifth were over 10% lower with the rest in its lowest known form. RPBE's removal energies can be far below the others'. In one test each on Si, TiN and HfO₂, relaxing the slabs in RPBE at its own volume raised them by 1, 5 and 19% (up to 0.65 eV), which closed under a fifth of that difference. A second search, twice as hard and from another seed, ended over 0.05 eV a cell above or below the first in 3 of 78 plain overlayers, and in 33 of 76 rebuilt layers. Those 33 differed by a median 3% of the mean reaction energy (0.04 eV), and four by over 10%. On the same structures and one k-point, VASP differed from our DFT code by a mean 0.7% in both 173 reaction energies (0.01 eV) and 100 removal energies (0.03 eV).", "doubts": ["Some of these results are doubtful; see the notes after them."], "lowest_structure_in_r²SCAN+rVV10": "The added atoms lie on the surface, and break none of its back bonds.", "reaction_energies_eV (negative is downhill)": [{"reaction": "1/2 Cl₂(g) → Cl(surface)", "mean_from_the_starting_surface": {"r²SCAN+rVV10": -3.61, "RPBE": -3.02, "rev-vdW-DF2": -3.34}, "methods_on_its_sign": "they agree", "mean_from_1_to_2_in_the_cell": {"r²SCAN+rVV10": -3.68, "RPBE": -3.08, "rev-vdW-DF2": -3.39}}, {"reaction": "Cl(g) → Cl(surface)", "mean_from_the_starting_surface": {"r²SCAN+rVV10": -4.92, "RPBE": -4.31, "rev-vdW-DF2": -4.75}, "methods_on_its_sign": "they agree"}, {"reaction": "HCl(g) → Cl(surface) + 1/2 H₂(g)", "mean_from_the_starting_surface": {"r²SCAN+rVV10": -2.65, "RPBE": -2.11, "rev-vdW-DF2": -2.48}, "methods_on_its_sign": "they agree"}], "taking_off_an_atom": {"about": "The energy to take one atom of the surface into the gas, alone or with ligands from within 5 Å. PET-MAD-S ranked up to 12 unlike atoms that have enough within that reach, mostly with only their own and the nearest others, and DFT relaxed what the easiest of those left behind. That had no further search, so each value is an upper bound on its reaction's energy in this cell. A lone atom was taken from a modified site. Bonds and moves are net changes, since a like atom can drop into the hole. Only these products were tried.", "from_this_surface": [{"leaves_as": "Mo(g)", "its_unpaired_electrons_in_r²SCAN+rVV10": 6, "energy_eV": {"r²SCAN+rVV10": 7.25, "RPBE": 6.8, "rev-vdW-DF2": 7.9}, "methods_on_the_sign": "they agree", "bonds_cut": {"Mo–Mo": 5, "Mo–Cl": 1}, "net_bonds_gained_by_the_rest": {"Mo–Cl": 1}, "atoms_tried": 2, "largest_move_of_the_rest_Å": 1.32, "doubts": ["Some of these results are doubtful; see the notes after them."], "with_the_rest_in_its_lowest_known_form": {"about": "Another calculation reached a lower structure of the remaining atoms, by taking MoCl₄ off the surface with added Cl (6 in the cell). Getting there from this one may take several hops, which weren't calculated.", "energy_eV": {"r²SCAN+rVV10": 6.97, "RPBE": 6.44, "rev-vdW-DF2": 7.63}, "doubts": ["Some of these results are doubtful; see the notes after them."], "notes_on_the_results": {"doubts": ["It's magnetic in r²SCAN+rVV10 (1.0 μB over all atoms) but hardly or not at all in RPBE, so that may be r²SCAN's known excess of magnetism."]}}, "notes_on_the_results": {"doubts": ["It's magnetic in r²SCAN+rVV10 (1.2 μB over all atoms) but hardly or not at all in RPBE, so that may be r²SCAN's known excess of magnetism."]}}], "from_the_starting_surface": [{"leaves_as": "Mo(g)", "its_unpaired_electrons_in_r²SCAN+rVV10": 6, "energy_eV": {"r²SCAN+rVV10": 7.0, "RPBE": 6.47, "rev-vdW-DF2": 7.65}, "methods_on_the_sign": "they agree", "bonds_cut": {"Mo–Mo": 5}, "atoms_tried": 3, "largest_move_of_the_rest_Å": 0.06, "doubts": ["Some of these results are doubtful; see the notes after them."], "notes_on_the_results": {"doubts": ["It's magnetic in r²SCAN+rVV10 (1.6 μB over all atoms) but hardly or not at all in RPBE, so that may be r²SCAN's known excess of magnetism.", "In r²SCAN+rVV10 the program warned of: unconfirmed state.", "In RPBE the program warned of: unconfirmed state.", "In rev-vdW-DF2 the program warned of: unconfirmed state."]}}]}, "the_modified_layer": {"about": "All in r²SCAN+rVV10, as means over each group. For the surface's own atoms, two numbers are the values before and after the modification. Bonds are judged by distance. A back bond joins two of the starting surface's atoms, other than H and terminal groups, and counts as broken once it's 25% longer or another atom has gone into it. ICOHP (more negative for a stronger covalent bond, and not a bond energy) and the bond order ICOBI come from our DFT code's own, still provisional projection, and compare only between bonds of the same elements. Bader's charges are left out where their basins are in doubt. Löwdin's depend on the projection, and show only trends.", "added_atoms": [{"atoms": "2 Cl, bonded to 2 Mo", "height_over_those_Å": 2.0, "Bader_charge_e": -0.63, "Löwdin_charge_e": -0.31, "Cl–Mo": {"length_Å": 2.459, "ICOHP_eV": -2.76, "ICOBI": 0.4}}], "lowest_and_highest_added_atom_over_the_starting_top_Å": [2.1, 2.1], "mean_distance_to_the_nearest_like_added_atom_Å": {"Cl": 5.45}, "the_surface's_atoms": [{"atoms": "4 Mo, bonded to 1 Cl of the added atoms", "rise_Å": 0.09, "Bader_charge_e": [-0.16, 0.15], "change_of_Löwdin_charge_e": 0.14, "back_bonds_an_atom": {"before": 5.0, "kept": 5.0}, "kept_back_bonds": {"to": "Mo", "length_Å": [2.644, 2.671], "ICOHP_eV": [-2.58, -2.42], "ICOBI": [0.743, 0.691]}}], "broken_back_bonds_in_the_cell": 0, "the_cell's_net_and_summed_absolute_moments_μB": {"before": [0.0, 1.5], "after": [0.0, 1.3], "note": "1.1 of that last sum lies on the held atoms at the slab's back, and not in the modified layer."}}, "levels_eV": {"work_function_before_and_after": {"r²SCAN+rVV10": [4.2, 4.53], "RPBE": [3.93, 4.31], "rev-vdW-DF2": [4.35, 4.67]}, "its_change": {"r²SCAN+rVV10": 0.34, "RPBE": 0.38, "rev-vdW-DF2": 0.32}}, "other_structures": {"others_that_r²SCAN+rVV10_relaxed_to_within_0.01_to_0.2_eV_a_cell": 3}, "structure": {"about": "Relaxed in r²SCAN+rVV10, in Cartesian Å, and without its 32 deepest atoms.", "cell": [[10.891, 0.0, 0.0], [0.0, 8.893, 0.0], [0.0, 0.0, 28.0]], "added": ["Cl 2.29 4.44 12.88", "Cl 7.74 4.44 12.88"], "others": ["Mo 6.31 4.45 10.89", "Mo 0.86 4.45 10.89", "Mo 3.71 4.45 10.86", "Mo 9.15 4.45 10.86", "Mo 3.60 0.00 10.77", "Mo 9.05 0.00 10.77", "Mo 6.33 0.00 10.76", "Mo 0.88 0.00 10.76", "Mo 4.54 6.64 9.71", "Mo 9.98 6.64 9.71", "Mo 9.98 2.25 9.71", "Mo 4.54 2.25 9.71", "Mo 7.24 6.65 9.70", "Mo 1.79 6.65 9.70", "Mo 7.24 2.25 9.70", "Mo 1.79 2.25 9.70", "Mo 8.22 4.45 8.43", "Mo 2.77 4.45 8.43", "Mo 2.80 8.89 8.41", "Mo 8.24 8.89 8.41", "Mo 5.51 8.89 8.41", "Mo 0.07 8.89 8.41", "Mo 0.03 4.45 8.37", "Mo 5.48 4.45 8.37", "Mo 6.38 2.23 7.16", "Mo 6.38 6.67 7.16", "Mo 0.93 2.23 7.16", "Mo 0.93 6.67 7.16", "Mo 9.10 6.67 7.16", "Mo 3.65 6.67 7.16", "Mo 9.10 2.22 7.16", "Mo 3.65 2.22 7.16"]}, "notes_on_the_results": {"doubts": ["It's magnetic in r²SCAN+rVV10 (1.3 μB over all atoms) but hardly or not at all in RPBE, so that may be r²SCAN's known excess of magnetism.", "In r²SCAN+rVV10 the program warned of: unconfirmed state.", "In RPBE the program warned of: unconfirmed state.", "In rev-vdW-DF2 the program warned of: unconfirmed state.", "Of the starting surface: It's magnetic in r²SCAN+rVV10 (1.5 μB over all atoms) but hardly or not at all in RPBE, so that may be r²SCAN's known excess of magnetism."]}, "run_times": ["r²SCAN+rVV10 relaxation of the starting surface in our DFT code, with other functionals' single points (64 atoms): 2,673 s on 32 vCPUs (AMD EPYC).", "r²SCAN+rVV10 relaxations of a gas in our DFT code, with other functionals' single points, 5 runs (1 to 2 atoms): 29 to 924 s each on 8 vCPUs (AMD EPYC).", "relaxations with the treatment undone, on the learned potential PET-MAD-S (1.6): 24 s on 32 vCPUs (AMD EPYC 9755).", "r²SCAN+rVV10 relaxations of the surfaces that products leave behind, in our DFT code, with other functionals' single points, 2 runs (63 to 65 atoms): 2,198 to 10,487 s each on 32 vCPUs (AMD EPYC, Intel Xeon).", "basin hopping on the learned potentials PET-MAD-XS and PET-MAD-S (1.6), 2 runs (66 atoms): 595 to 748 s each on 16 vCPUs (AMD EPYC).", "r²SCAN+rVV10 relaxations of a coverage's candidates in our DFT code, with other functionals' single points (66 atoms): 12,078 s on 32 vCPUs (Intel Xeon).", "relaxations with a learned potential, and not DFT, 2 runs (66 atoms): 1 s each on one shared H100."]}